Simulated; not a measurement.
{"formula": "CrMnFeAl", "space_group": "R3m", "property": "magnetic ordering temperature, exchange couplings and magnons", "method": {"name": "r²SCAN linear response, with a classical Monte Carlo", "program": "The DFT code and UppASD 6.0.2"}, "notes": ["These values belong to the calculated collinear order, which may well not be the real one, and another order would have others.", "The spins are turned slightly, with all the electrons free to relax, and the energy is mapped on E = −Σ J e·e over pairs of unit vectors, so a positive J favours parallel spins.", "The response is on a k-mesh of 864 points, with 92 empty bands and a smearing of 0.1 eV.", "The model leaves out anisotropy, which can hold a collinear order against a small gain.", "The Curie–Weiss temperature is much rougher than an ordering temperature, and can have the wrong sign where couplings compete.", "A coupling's neighbours are the number of such pairs that an atom of its first site has, on average.", "The remaining notes are on the crystal's structure and ground state.", "r²SCAN puts the magnetic metals Cr, Fe and Co too low in energy beside many of their compounds, so one that has been made can seem unstable, most of all where that element is among its competing phases.", "r²SCAN can give a metal moments that are too large, or that the real one lacks, and can choose the wrong order."], "caution": "Some of these results are doubtful; see the notes after them.", "values": {"neel_temperature_K": null, "mean_field_temperature_K": null, "curie_weiss_temperature_K": -1900, "model_keeps_the_order": false, "magnon_bandwidth_meV": null, "mean_spins_with_what_they_induce_μB": {"Cr": 2.06, "Mn": 3.02, "Fe": 2.34}, "chief_couplings": [{"pair": "Cr–Fe", "distance_Å": 2.32, "neighbours": 1, "spins": "opposed", "J_meV": -127.8}, {"pair": "Cr–Fe", "distance_Å": 2.65, "neighbours": 3, "spins": "parallel", "J_meV": -11.2}, {"pair": "Cr–Mn", "distance_Å": 2.52, "neighbours": 3, "spins": "opposed", "J_meV": -131.7}, {"pair": "Cr–Mn", "distance_Å": 2.69, "neighbours": 1, "spins": "parallel", "J_meV": -58.0}, {"pair": "Cr–Mn", "distance_Å": 4.89, "neighbours": 3, "spins": "opposed", "J_meV": -11.3}, {"pair": "Mn–Fe", "distance_Å": 2.9, "neighbours": 3, "spins": "parallel", "J_meV": 44.7}, {"pair": "Mn–Fe", "distance_Å": 3.01, "neighbours": 3, "spins": "opposed", "J_meV": 4.5}, {"pair": "Fe–Fe", "distance_Å": 4.18, "neighbours": 12, "spins": "half opposed", "J_meV": -13.3}]}, "structure": {"cell": {"a": 4.186, "c": 10.203}, "sites": [["Cr", "3a", 0, 0, 0], ["Mn", "3a", 0, 0, 0.2636], ["Fe", "3a", 0, 0, 0.7729], ["Al", "3a", 0, 0, 0.5136]], "relaxed_in": "r²SCAN", "starting_structure": "a calculated one from the Open Quantum Materials Database"}, "ground_state": {"method": "r²SCAN", "program": "dft", "energy_above_hull_meV_per_atom": 160, "magnetic_order": "antiferromagnetic"}, "notes_on_the_results": {"notes": ["In this calculation it is a metal.", "All of one atom's couplings add up to: Cr +415, Mn +431, Fe +295 meV. In such a sum each counts as positive where it favours this order. The model fades them out between 7 and 14 Å, and each sum is of the faded ones, though the chief couplings are given whole. In the model, parallel spins lie 454 meV per spin above this order, with the structure held.", "Cooled in UppASD, the model ends in a spiral or canted state, 27 meV per spin below this order. That gain is 12.4% of the cooled state's energy. In that state the Cr–Mn pairs at 2.69 Å that are parallel in this order have a mean cosine of −1.00, and the Fe–Fe pairs at 4.18 Å that are opposed in this order have a mean cosine of +0.95.", "In a classical Monte Carlo (UppASD) the cooled state orders at 1030 K, against 1960 K in mean field. Since that state isn't the collinear order that was calculated, neither of its temperatures is given as a value. Couplings from small turns may not hold so far from the calculated order, so they suggest only that turning some spins would lower it.", "The remaining notes are on the crystal's structure and ground state.", "The crystal's relaxation began in space group F-43m with 4 atoms in the primitive cell, and didn't keep that symmetry.", "Against the structure on which the magnetic orders were first compared, the lowest one's relaxation strains the crystal by up to 1.5% and shifts atoms by up to 0.13 Å."]}, "run_times": {"this_property": ["r²SCAN single point (8 atoms, 196 k-points, spin-polarised, light settings): 10 s on 4 vCPUs (AMD EPYC).", "r²SCAN single point with exchange couplings (8 atoms, 864 k-points, spin-polarised): 15 min on 16 vCPUs (AMD EPYC).", "UppASD, classical Heisenberg Monte Carlo temperature scan with the model's ground state (6 spins and 2,032 couplings per cell, supercells of some thousands of spins): 59 s on 16 vCPUs (AMD EPYC).", "Together these used 4.3 vCPU-hours."]}}